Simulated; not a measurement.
{"formula": "CdGaAsS", "space_group": "R3m", "property": "point defect", "of": {"defect": "C on As's site"}, "method": {"name": "r²SCAN supercell at one k-point, searched from several starting structures in PBEsol, corrected for its size, and set against HSE06's band edges", "program": "VASP 6.6.1, with our DFT code for the band edges and the permittivity, and pydefect 0.10.1 for the correction", "known_error": "Twenty-four acceptors' levels were 0.26 eV from measured ones on average, and mostly too deep; formation energies were 0.5 eV off for Schottky and Frenkel pairs, nearly all in halides, and a like calculation of neutral oxygen vacancies was 0.8 eV off."}, "notes": ["Charges from +1 to −1 were calculated, in a supercell of 48 atoms whose images lie 10.8 Å apart. There, at one mean-value k-point, away from Γ, VASP relaxed ten defect structures with PBEsol, and then, with r²SCAN, the best at each charge that the defect held. A relaxation stops, often at its first step in the second functional, once it is predicted to gain under 4 meV more in the first or 8 meV in the second, and that gain is counted. One that runs out of steps may have up to 50 meV left. The size correction (after Kumagai and Oba) uses a static permittivity of 11.3 to 11.7 by axis.", "Only the nearest neighbours are listed, so longer bonds may be left out."], "caution": "Some of these results are doubtful; see the notes after them.", "structure": {"cell": {"a": 4.05, "c": 20.212}, "sites": [["Cd", "3a", 0, 0, 0], ["Ga", "3a", 0, 0, 0.4996], ["As", "3a", 0, 0, 0.8709], ["S", "3a", 0, 0, 0.3844]], "relaxed_in": "r²SCAN", "starting_structure": "a calculated one, made by putting other elements into a structure from the Materials Project or the Crystallography Open Database and relaxing it with the learned potential PET-OMat"}, "values": {"host_band_gap_eV": 1.39, "stable_charges": [0, -1], "transition_levels": [{"charges": "0/-1", "above_valence_band_eV": 0.04, "below_conduction_band_eV": 1.35, "kind": "shallow acceptor"}], "formation_energy_with_fermi_level_at_valence_band_top_eV": {"0": 2.95, "-1": 2.99}, "formation_energy_with_fermi_level_in_mid_gap_eV": 2.3, "growth_for_these_energies": {"favours_the_defect": "most", "chemical_potentials_from_elements_at_0_K_eV": {"C": 0.0, "As": -0.91}, "in_equilibrium_with": ["the phases into which the crystal would decompose, in its place", "elemental C", "elemental Ga", "solid GaAs from the Materials Project"]}}, "ground_state": {"method": "r²SCAN", "program": "our DFT code", "energy_above_hull_meV_per_atom": 12, "magnetic_order": "none"}, "notes_on_the_results": {"notes": ["Aligned by the mean electrostatic potential, HSE06's valence-band top lies 0.21 eV below r²SCAN's, and its conduction-band bottom 0.19 eV above r²SCAN's, whose gap is 0.99 eV with the supercell's settings. Unless it is said below, a deep level stays put while those edges move, so its depth changes by that edge's shift.", "The level (0/−1) is shallow: no deeper state of its hole was found by a search that began in PBEsol, and a hydrogen-like model with a calculated band mass of 0.39 free-electron masses binds it by roughly 0.04 eV.", "At a charge of −1, it has 3 Ga at 2.04 Å and 1 Cd at 2.25 Å, where As had 3 Ga at 2.46 Å and 1 Cd at 2.61 Å.", "These energies put the crystal 12 meV per atom above its competing phases of other formulas, which is within the functional's error, so it is taken as level with them, which narrows the chemical potentials' range or fixes them.", "With the Fermi level at the valence-band top, the formation energy is 4.43 eV at a charge of +1. By these runs that charge is never stable, and in a larger cell the defect may not keep it.", "The remaining notes are on the crystal's structure and ground state.", "At its size, the gap in r²SCAN is typically 20 to 40% too narrow, by our tests, and can be under half the real one."]}, "run_times": {"this_property": ["Our DFT code, r²SCAN single point (4 atoms, 108 k-points): 4 s on 4 vCPUs (AMD EPYC 9R45).", "Our DFT code, HSE06 single point with band energies (4 atoms, 196 k-points, bands at 2 k-points): 58 s on 16 vCPUs (Intel Xeon).", "Our DFT code, r²SCAN single point with band energies (4 atoms, 196 k-points, bands at 4 k-points): 4 s on 4 vCPUs (AMD EPYC).", "Our DFT code, r²SCAN DFPT Γ-point phonons, permittivity and Born charges with their ground state (4 atoms, 256 k-points, further k-points of its own for the field's response): 25 s on 16 vCPUs (AMD EPYC).", "pydefect, finite-size charge corrections, 9 runs: 2 to 3 s each on 4 vCPUs, summing to 19 s.", "Its runs, timed or not, include those on the perfect crystal, and any on an element, but not those behind its hull of competing phases."]}}